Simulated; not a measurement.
{"material": "amorphous SiO₂/largely crystalline HfO₂ with an oxide layer of 75% B and 25% In", "family": "dipole layers between amorphous silica and largely crystalline hafnia", "design": {"dopant": "B", "codopant": "In", "share": 25}, "added_cations_1e14_per_cm2": {"B": 5.44, "In": 1.81}, "method": "Learned potentials made this structure. NEP89 quenched the two films, and PET-MAD relaxed them, and then, with every mass set to 25 u, melted the middle of the stack at 5000 K, held it at 3200 K for 4.5 ps, cooled it to 1400 K in 9 ps and then to 100 K, and relaxed it. r²SCAN at 500 eV (PAW, Γ point, dipole correction) then relaxed it for up to 12 steps, towards 0.12 eV/Å. Atoms tagged 0 stayed where the potentials put them, and those tagged 2 moved as one body. The undoped stacks' and crystalline oxides' values were calculated beforehand in the DFT code, with the same PAW files. A threshold shift is the vacuum step of a blank, which is the same stack with a layer of HfO₂, less this stack's.", "check_against_measurements": "This method missed its check: for six elements, differences between mean shifts were 0.32 V off, where 0.25 was allowed and predicting no change gives 0.44. That supports a large change's direction, and not its size. The other quantities are unchecked. No measured shift was compared for B. No measured shift was compared for In.", "limits": "There is no silicon channel, gate metal or fixed charge, and the layer was put at the interface by hand. The potentials have no explicit long-range electrostatics. PET-MAD's energies favour large dipoles more than r²SCAN's do, so it probably exaggerates differences between layers. The slab's free faces can set its gap. The melt's height is fixed by an assumed volume for each oxide, which the added thickness mostly repeats.", "note": "This is one small glass. Its step scatters from glass to glass by 0.6 to 1.2 V, depending on the layer, so only the mean of many is a prediction. A state's shares are as the DFT code divides it among the atoms, and another division would give other shares.", "zero_of_the_shifts": "The blank only adds HfO₂ to HfO₂, which should shift nothing, yet its vacuum step lies 0.26 ± 0.05 V from that of the stack with no layer, for an unknown cause. So the zero of these shifts is unsure by about that much, and those from the blank were mostly more negative than the measured ones. This layer's mean shift is negative from the blank and positive from the stack with no layer, so the calculation doesn't show which way it moves a threshold.", "threshold_shift_of_all_cells_V": {"mean": -0.153, "standard_error": 0.076, "cells": 126, "mean_from_the_stack_with_no_layer": 0.111}, "r2SCAN": {"vacuum_step_hafnia_less_silica_eV": -1.595, "slab_gap_eV": 3.982, "highest_filled_state_shares": {"O": 0.96, "Si": 0.02, "Hf": 0.01, "B": 0.0, "In": 0.01}, "lowest_empty_state_shares": {"O": 0.5, "Si": 0.06, "Hf": 0.04, "B": 0.01, "In": 0.39}, "threshold_shift_V": 0.075, "largest_force_left_eV_per_angstrom": 0.074, "dopants": {"B": {"effective_coordination_number": 3.16, "oxygen_bond_angstrom": 1.394, "share_of_its_oxygens_on_Si": 0.33, "share_of_its_oxygens_on_Hf": 0.61}, "In": {"effective_coordination_number": 4.02, "oxygen_bond_angstrom": 2.096, "share_of_its_oxygens_on_Si": 0.33, "share_of_its_oxygens_on_Hf": 0.67}}, "Si_O_Si_bridges": 42, "oxygens_on_one_Si": 12, "O_O_bonds": 0}, "structure_from_the_learned_potentials": {"cell_angstrom": [10.5, 10.5, 29.0], "elements": "O Si O Si O O O Si O O Si Si O O Si Si O Si O Si O O O O O O Si O O Si Si O Si O O O O O O O O O Si O Si Si Si Si O O O O O O O O Si Si O O O O Si Si O O Si O O O O Si O O Hf O Hf O O O O O O O Hf Hf O Hf O O O O O O O O O O O Hf O Hf O O O Hf Hf O Hf O Hf O O O O Hf O O O O O Hf Hf Hf O Hf O Hf O O O O O Hf Hf O Hf Hf Hf O Hf O Hf O B O B O O O O B O O O O B O O B In In B O", "tags": "10011010111001110001011000111001110010000001100101111000100010110011111012112111111111122212211122222221211122212221212122211111222121122221112211111111111111111111", "positions_angstrom": [[7.22, 0.691, 14.597], [8.084, 5.656, 6.691], [2.458, 1.23, 7.887], [0.024, 1.04, 12.369], [4.128, 6.068, 9.972], [4.621, 7.228, 5.596], [2.518, 2.978, 9.938], [8.967, 0.831, 7.275], [4.021, 7.032, 12.268], [6.678, 8.933, 10.93], [3.194, 3.366, 11.354], [7.81, 8.662, 6.892], [7.625, 8.585, 8.526], [8.224, 6.894, 10.516], [3.121, 6.242, 11.219], [7.943, 8.413, 10.089], [8.011, 5.58, 8.319], [2.859, 3.557, 5.858], [8.404, 7.239, 6.364], [8.542, 5.175, 14.827], [5.014, 1.647, 7.334], [9.676, 6.323, 14.857], [10.032, 2.561, 12.09], [6.356, 9.006, 6.26], [0.539, 3.223, 8.056], [4.599, 8.04, 8.059], [6.036, 2.456, 11.06], [9.169, 4.541, 10.617], [7.031, 5.835, 14.894], [5.016, 5.669, 6.01], [3.93, 6.607, 8.486], [5.694, 0.88, 11.366], [1.236, 7.385, 9.301], [2.651, 4.82, 11.793], [9.648, 1.973, 6.326], [4.716, 5.544, 7.588], [0.573, 0.449, 10.949], [10.43, 6.488, 9.043], [6.643, 5.344, 5.926], [5.637, 10.237, 8.849], [2.336, 6.854, 8.243], [2.965, 3.714, 7.469], [6.07, 1.26, 8.481], [7.399, 2.887, 11.782], [5.527, 5.267, 15.15], [10.417, 3.417, 6.537], [4.815, 8.59, 6.53], [5.483, 9.945, 10.599], [9.85, 0.458, 8.57], [9.24, 9.264, 10.476], [9.758, 0.947, 15.457], [1.259, 0.896, 13.45], [1.817, 7.109, 10.801], [3.967, 4.629, 5.263], [7.546, 1.38, 7.833], [0.984, 8.976, 9.135], [8.707, 0.073, 14.536], [3.644, 0.997, 6.745], [3.87, 9.921, 6.315], [9.304, 4.615, 6.306], [4.806, 3.416, 11.417], [1.226, 3.705, 5.554], [9.008, 5.811, 9.604], [8.841, 3.656, 11.967], [8.76, 9.914, 6.487], [3.258, 1.998, 5.498], [10.441, 10.059, 9.757], [4.231, 9.299, 11.465], [6.122, 2.508, 9.473], [8.71, 4.436, 13.364], [9.302, 0.192, 13.0], [2.073, 2.758, 8.422], [1.355, 5.585, 20.018], [3.225, 9.156, 21.915], [1.394, 2.978, 17.596], [8.55, 7.619, 20.034], [1.473, 8.042, 22.201], [4.427, 9.483, 16.413], [1.049, 9.767, 15.706], [0.049, 4.401, 18.547], [0.14, 9.335, 18.784], [5.221, 5.043, 19.476], [4.891, 2.34, 20.013], [4.792, 1.966, 16.435], [3.434, 0.747, 19.75], [3.461, 5.992, 19.707], [1.462, 0.16, 20.147], [10.224, 0.129, 23.304], [8.472, 4.227, 23.73], [4.971, 4.226, 23.737], [2.732, 9.644, 18.532], [8.475, 1.421, 23.678], [1.475, 9.481, 23.727], [4.846, 7.61, 20.1], [8.207, 10.403, 19.483], [1.53, 4.14, 16.063], [10.222, 9.156, 21.914], [8.472, 9.478, 23.729], [4.972, 6.669, 23.68], [3.224, 5.376, 23.306], [10.22, 1.379, 21.719], [3.225, 0.126, 23.306], [1.47, 6.67, 23.672], [8.043, 5.186, 18.865], [1.469, 1.422, 23.676], [9.955, 0.759, 19.658], [8.624, 3.551, 18.009], [2.988, 4.392, 18.286], [6.723, 0.127, 23.306], [3.226, 3.907, 21.915], [8.471, 2.791, 22.204], [6.393, 7.636, 17.973], [6.719, 3.908, 21.916], [3.225, 1.38, 21.724], [4.974, 9.477, 23.733], [3.346, 0.573, 16.27], [6.718, 6.63, 21.724], [1.441, 1.456, 16.206], [6.72, 9.158, 21.914], [1.338, 3.102, 20.029], [10.223, 6.629, 21.719], [8.472, 8.042, 22.203], [6.722, 5.376, 23.308], [10.388, 7.245, 19.314], [3.773, 8.623, 13.823], [0.04, 7.951, 15.56], [3.529, 1.091, 14.286], [4.701, 8.592, 18.143], [1.476, 4.228, 23.729], [3.224, 6.63, 21.722], [4.976, 1.42, 23.682], [3.096, 1.817, 18.104], [8.474, 6.668, 23.673], [4.827, 3.425, 18.057], [6.794, 6.536, 19.524], [10.224, 3.905, 21.914], [4.973, 8.04, 22.205], [1.475, 2.791, 22.202], [10.224, 5.376, 23.303], [8.508, 2.444, 20.078], [6.785, 1.223, 19.642], [8.95, 9.048, 15.056], [4.972, 2.789, 22.206], [6.722, 1.382, 21.722], [0.876, 4.354, 19.659], [2.755, 2.255, 12.38], [3.458, 7.482, 14.602], [5.33, 4.751, 16.677], [3.37, 7.016, 17.988], [2.157, 7.332, 15.07], [1.596, 8.12, 20.072], [0.523, 0.527, 15.742], [8.651, 4.124, 16.088], [6.807, 2.561, 18.108], [0.354, 7.055, 17.342], [5.194, 10.336, 19.266], [2.535, 1.404, 13.394], [4.35, 6.47, 14.984], [5.295, 3.992, 14.165], [1.499, 9.425, 19.32], [5.772, 2.082, 14.636], [2.29, 5.886, 16.631], [4.044, 8.38, 12.503], [10.112, 1.942, 18.058]]}, "structure_after_r2SCAN": {"cell_angstrom": [10.5, 10.5, 29.0], "elements": "O Si O Si O O O Si O O Si Si O O Si Si O Si O Si O O O O O O Si O O Si Si O Si O O O O O O O O O Si O Si Si Si Si O O O O O O O O Si Si O O O O Si Si O O Si O O O O Si O O Hf O Hf O O O O O O O Hf Hf O Hf O O O O O O O O O O O Hf O Hf O O O Hf Hf O Hf O Hf O O O O Hf O O O O O Hf Hf Hf O Hf O Hf O O O O O Hf Hf O Hf Hf Hf O Hf O Hf O B O B O O O O B O O O O B O O B In In B O", "tags": "10011010111001110001011000111001110010000001100101111000100010110011111012112111111111122212211122222221211122212221212122211111222121122221112211111111111111111111", "positions_angstrom": [[6.906, 1.174, 14.479], [8.084, 5.656, 6.691], [2.458, 1.23, 7.887], [-0.17, 1.168, 12.366], [4.159, 6.074, 9.968], [4.621, 7.228, 5.596], [2.56, 3.03, 9.915], [8.967, 0.831, 7.275], [4.05, 7.18, 12.22], [6.623, 8.84, 10.906], [3.142, 3.367, 11.383], [7.81, 8.662, 6.892], [7.625, 8.585, 8.526], [8.227, 6.88, 10.519], [3.176, 6.289, 11.226], [7.926, 8.388, 10.09], [8.011, 5.58, 8.319], [2.859, 3.557, 5.858], [8.404, 7.239, 6.364], [8.248, 5.621, 14.664], [5.014, 1.647, 7.334], [9.331, 6.817, 14.719], [9.951, 2.736, 12.207], [6.356, 9.006, 6.26], [0.539, 3.223, 8.056], [4.599, 8.04, 8.059], [6.051, 2.391, 11.093], [9.171, 4.552, 10.585], [6.704, 6.229, 14.637], [5.016, 5.669, 6.01], [3.93, 6.607, 8.486], [5.878, 0.794, 11.358], [1.239, 7.383, 9.305], [2.756, 4.866, 11.82], [9.648, 1.973, 6.326], [4.716, 5.544, 7.588], [0.409, 0.542, 10.964], [10.43, 6.488, 9.043], [6.643, 5.344, 5.926], [5.637, 10.237, 8.849], [2.336, 6.854, 8.243], [2.965, 3.714, 7.469], [6.07, 1.26, 8.481], [7.352, 3.004, 11.778], [5.212, 5.69, 15.014], [10.417, 3.417, 6.537], [4.815, 8.59, 6.53], [5.511, 9.93, 10.541], [9.85, 0.458, 8.57], [9.219, 9.247, 10.479], [9.434, 1.44, 15.321], [1.036, 0.94, 13.468], [1.842, 7.11, 10.796], [3.967, 4.629, 5.263], [7.546, 1.38, 7.833], [0.984, 8.976, 9.135], [8.369, 0.498, 14.481], [3.644, 0.997, 6.745], [3.87, 9.921, 6.315], [9.304, 4.615, 6.306], [4.733, 3.157, 11.605], [1.226, 3.705, 5.554], [9.01, 5.819, 9.593], [8.76, 3.815, 11.992], [8.76, 9.914, 6.487], [3.258, 1.998, 5.498], [10.414, 10.06, 9.769], [4.148, 9.389, 11.264], [6.049, 2.497, 9.5], [8.537, 4.763, 13.277], [9.022, 0.415, 12.952], [2.073, 2.758, 8.422], [1.024, 6.258, 19.887], [2.916, 9.865, 21.823], [1.043, 3.595, 17.467], [8.227, 8.28, 19.952], [1.164, 8.751, 22.109], [4.115, 10.02, 16.303], [0.676, 10.266, 15.822], [-0.275, 5.02, 18.428], [-0.172, 10.003, 18.715], [4.887, 5.696, 19.399], [4.58, 2.992, 19.933], [4.419, 2.471, 16.445], [3.126, 1.409, 19.689], [3.14, 6.662, 19.619], [1.165, 0.82, 20.071], [9.914, 0.838, 23.212], [8.163, 4.935, 23.638], [4.662, 4.935, 23.645], [2.408, 10.348, 18.381], [8.166, 2.129, 23.586], [1.166, 10.189, 23.635], [4.538, 8.278, 20.005], [7.91, 11.061, 19.466], [1.227, 4.747, 15.949], [9.913, 9.865, 21.822], [8.163, 10.187, 23.637], [4.664, 7.378, 23.588], [2.915, 6.085, 23.214], [9.911, 2.088, 21.627], [2.916, 0.834, 23.214], [1.161, 7.379, 23.58], [7.714, 5.815, 18.777], [1.16, 2.131, 23.584], [9.651, 1.428, 19.586], [8.292, 4.177, 17.92], [2.675, 5.042, 18.176], [6.414, 0.836, 23.214], [2.916, 4.615, 21.823], [8.162, 3.5, 22.112], [6.112, 8.241, 17.866], [6.41, 4.616, 21.824], [2.916, 2.088, 21.632], [4.664, 10.186, 23.641], [2.942, 1.053, 16.374], [6.409, 7.339, 21.632], [1.085, 2.005, 16.133], [6.412, 9.867, 21.822], [1.013, 3.781, 19.944], [9.914, 7.337, 21.627], [8.163, 8.75, 22.111], [6.412, 6.084, 23.216], [10.074, 7.94, 19.235], [3.482, 8.922, 13.572], [-0.298, 8.433, 15.49], [3.247, 1.429, 14.334], [4.448, 9.213, 18.053], [1.167, 4.937, 23.637], [2.915, 7.338, 21.63], [4.667, 2.129, 23.59], [2.721, 2.483, 18.082], [8.165, 7.376, 23.581], [4.499, 4.023, 17.971], [6.494, 7.169, 19.444], [9.915, 4.613, 21.822], [4.664, 8.748, 22.113], [1.166, 3.499, 22.11], [9.915, 6.085, 23.211], [8.195, 3.117, 19.986], [6.479, 1.87, 19.565], [8.58, 9.519, 15.124], [4.663, 3.498, 22.114], [6.412, 2.09, 21.63], [0.554, 5.019, 19.533], [2.402, 2.34, 12.32], [3.122, 7.908, 14.455], [5.065, 5.3, 16.582], [3.085, 7.668, 17.89], [1.828, 7.866, 14.947], [1.323, 8.806, 19.973], [0.169, 1.03, 15.723], [8.326, 4.66, 15.992], [6.484, 3.181, 18.025], [-0.033, 7.651, 17.29], [4.882, 10.994, 19.164], [2.26, 1.555, 13.399], [3.962, 6.871, 14.913], [4.909, 4.375, 14.126], [1.188, 10.099, 19.225], [5.333, 2.44, 14.596], [2.134, 6.44, 16.505], [3.928, 8.542, 12.339], [9.767, 2.559, 17.955]]}, "run_times": ["melt and quench of 2 cells with the learned potential PET-MAD, 64 runs (164 atoms): 2,029 to 5,369 s each on 4 vCPUs (AMD EPYC, Intel Xeon).", "r²SCAN relaxation, 127 runs (164 atoms): 110 to 740 s each on 16 vCPUs (AMD EPYC, Intel Xeon).", "HSE06 single point, 4 runs (164 atoms): 589 to 679 s each on 16 vCPUs (AMD EPYC)."]}